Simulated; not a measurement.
{"formula": "C32H20Co2N2O8", "space_group": "C2/m", "property": "one free layer's structure and bands, and the energy to peel it off the crystal", "method": {"name": "r²SCAN+rVV10, with HSE06 for the gap that is marked so", "program": "dft", "known_error": "In our tests its exfoliation energies lay within the wide scatter of measurements for three crystals and 35% under the one measurement for a fourth, the gaps of 11 monolayers were on average a fifth narrower than tunnelling spectra give on a substrate (which itself narrows them), and the ionisation energies of three dichalcogenides were within 0.15 eV of the usual values on a substrate, so that with the narrow gaps their affinities came out 0.4 to 0.6 eV too large, while wide-gap BN's ionisation energy was 1.5 eV too small. Those tests were all without HSE06."}, "notes": ["Here k is in the reciprocal vectors of the layer's cell.", "The layer's values leave out spin–orbit coupling.", "The shortest contact between the crystal's layers is H–H.", "The layer was relaxed with about 14 Å of vacuum between its images, keeping its symmetry, and wasn't tested for distortions or unstable vibrations. Its cell is converged to about 0.3% by its stress, with any steps made between relaxations in fixed cells.", "The space group and the ground state are the bulk crystal's, as are the sizes of the errors in the later notes, though their warnings about the method hold for the layer too.", "The remaining notes are on the crystal's structure and ground state.", "The gap in r²SCAN+rVV10 is typically 20 to 30% too narrow, by our tests."], "caution": "Some of these results are doubtful; see the notes after them.", "structure": {"free_layer": {"layer_group_in_its_standard_setting": "p112/m", "cell": {"a": 7.139, "b": 9.279, "gamma": 111.64}, "columns": ["element", "x", "y", "height_Å"], "atoms": [["N", 0.1397, 0.1536, 0.0], ["N", 0.8603, 0.8464, 0.0], ["H", 0.0385, 0.1193, -4.9], ["H", 0.9615, 0.8807, -4.9], ["H", 0.1815, 0.4031, -4.689], ["H", 0.8185, 0.5969, -4.689], ["H", 0.2729, 0.0343, -3.621], ["H", 0.7271, 0.9657, -3.621], ["H", 0.4349, 0.8926, -2.204], ["H", 0.5651, 0.1074, -2.204], ["H", 0.1079, 0.7818, 0.0], ["H", 0.3578, 0.057, 0.0], ["H", 0.6422, 0.943, 0.0], ["H", 0.8921, 0.2182, 0.0], ["H", 0.4349, 0.8926, 2.204], ["H", 0.5651, 0.1074, 2.204], ["H", 0.2729, 0.0343, 3.621], ["H", 0.7271, 0.9657, 3.621], ["H", 0.1815, 0.4031, 4.689], ["H", 0.8185, 0.5969, 4.689], ["H", 0.0385, 0.1193, 4.9], ["H", 0.9615, 0.8807, 4.9], ["Co", 0.3676, 0.3836, 0.0], ["Co", 0.6324, 0.6164, 0.0], ["C", 0.035, 0.8237, -4.258], ["C", 0.965, 0.1763, -4.258], ["C", 0.046, 0.3362, -4.144], ["C", 0.954, 0.6638, -4.144], ["C", 0.209, 0.9089, -3.558], ["C", 0.791, 0.0911, -3.558], ["C", 0.044, 0.5854, -3.334], ["C", 0.956, 0.4146, -3.334], ["C", 0.2999, 0.8312, -2.765], ["C", 0.7001, 0.1688, -2.765], ["C", 0.2203, 0.6702, -2.64], ["C", 0.7797, 0.3298, -2.64], ["C", 0.3241, 0.5989, -1.708], ["C", 0.6759, 0.4011, -1.708], ["C", 0.0591, 0.8794, 0.0], ["C", 0.1969, 0.0313, 0.0], ["C", 0.8031, 0.9687, 0.0], ["C", 0.9409, 0.1206, 0.0], ["C", 0.3241, 0.5989, 1.708], ["C", 0.6759, 0.4011, 1.708], ["C", 0.2203, 0.6702, 2.64], ["C", 0.7797, 0.3298, 2.64], ["C", 0.2999, 0.8312, 2.765], ["C", 0.7001, 0.1688, 2.765], ["C", 0.044, 0.5854, 3.334], ["C", 0.956, 0.4146, 3.334], ["C", 0.209, 0.9089, 3.558], ["C", 0.791, 0.0911, 3.558], ["C", 0.046, 0.3362, 4.144], ["C", 0.954, 0.6638, 4.144], ["C", 0.035, 0.8237, 4.258], ["C", 0.965, 0.1763, 4.258], ["O", 0.236, 0.4602, -1.324], ["O", 0.764, 0.5397, -1.324], ["O", 0.4985, 0.6868, -1.322], ["O", 0.5015, 0.3132, -1.322], ["O", 0.4985, 0.6868, 1.322], ["O", 0.5015, 0.3132, 1.322], ["O", 0.236, 0.4602, 1.324], ["O", 0.764, 0.5397, 1.324]], "relaxed_in": "r²SCAN+rVV10"}, "bulk_crystal": {"cell": {"a": 7.279, "b": 20.285, "c": 9.33, "beta": 112.45}, "sites": [["N", "4i", 0.1409, 0, 0.1533], ["H", "4i", 0.0996, 0, 0.7807], ["H", "4i", 0.3517, 0, 0.0555], ["H", "8j", 0.0429, 0.231, 0.1172], ["H", "8j", 0.0625, 0.3943, 0.1081], ["H", "8j", 0.1859, 0.2223, 0.3989], ["H", "8j", 0.2284, 0.3297, 0.9641], ["Co", "4i", 0.3684, 0, 0.3831], ["C", "4i", 0.0546, 0, 0.8789], ["C", "4i", 0.1936, 0, 0.0305], ["C", "8j", 0.0333, 0.2016, 0.8257], ["C", "8j", 0.0448, 0.1606, 0.5855], ["C", "8j", 0.0472, 0.1974, 0.3345], ["C", "8j", 0.1727, 0.4163, 0.4019], ["C", "8j", 0.1981, 0.3675, 0.1688], ["C", "8j", 0.2089, 0.1685, 0.9102], ["C", "8j", 0.223, 0.128, 0.6698], ["O", "8j", 0.0007, 0.4347, 0.6863], ["O", "8j", 0.2397, 0.0649, 0.4592]], "relaxed_in": "r²SCAN+rVV10", "starting_structure": "a measured one from the Crystallography Open Database"}}, "values": {"exfoliation_energy_meV_per_Å2": 12.9, "exfoliation_energy_meV_per_atom": 13, "layer_band_gap_eV": 1.59, "layer_gap_is_direct": null, "layer_least_direct_gap_eV": 1.59, "layer_least_direct_gap_at": "Γ", "layer_band_gap_hse06_eV": 2.85, "layer_ionisation_energy_eV": 4.32, "layer_electron_affinity_eV": 2.73, "layer_magnetic_order": "none", "layer_thickness_between_outermost_nuclei_Å": 9.8, "layer_strain_when_freed_percent": {"least": -2.0, "greatest": 0.1}, "layer_spacing_in_the_crystal_Å": 10.14, "shortest_contact_between_layers_Å": 2.09}, "ground_state": {"method": "r²SCAN+rVV10", "program": "dft", "energy_above_hull_meV_per_atom": 205, "magnetic_order": "none"}, "notes_on_the_results": {"notes": ["The layer's gap comes out indirect, with its valence top at k = (0.5, −0.5) and its conduction bottom at Γ, but by under 0.1 eV, too little for the method to settle.", "In HSE06, by the DFT code, at the same positions and without spin–orbit coupling, the layer's gap is 2.85 eV, direct or nearly so. If this gap lies between the filled and the empty d levels of Co, HSE06 may overstate it, since in pyrite it sets such levels over 1 eV farther apart than GW does (Zhang and Jiang, 2021, Front. Chem. 9, 747972). The crystal's gap in HSE06 is 2.83 eV.", "The remaining notes are on the crystal's structure and ground state.", "The crystal's relaxation began in space group P-1 with 64 atoms in the primitive cell, and ended within 0.03 Å of the higher symmetry of space group C2/m."]}, "run_times": {"this_property": ["r²SCAN+rVV10 single point, 15 runs (64 atoms): from 14 s to 22 s (both of those: 36 k-points) on 16 vCPUs (AMD EPYC), summing to 4.5 min.", "r²SCAN+rVV10 relaxation in a fixed cell, 9 runs (64 atoms): from 24 s (12 k-points, cell with vacuum, 7 steps) to 60 s (36 k-points, 10 steps) on 16 vCPUs (AMD EPYC), summing to 5.3 min.", "r²SCAN+rVV10 single point with band energies, 2 runs (64 atoms, 12 k-points, cell with vacuum): 39 s (bands at 31 k-points) and 57 s (bands at 54 k-points) on 16 vCPUs (AMD EPYC).", "HSE06 single point with band energies, 2 runs (64 atoms): 33 s (6 k-points, bands at 2 k-points, cell with vacuum) and 34 s (18 k-points, bands at 4 k-points) on 32 vCPUs (AMD EPYC).", "Together these used 3.6 vCPU-hours."]}}